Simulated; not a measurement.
{"formula": "NdVO4", "space_group": "I4_1/amd", "property": "the gap's shift by zero-point motion and by warming, and its slope", "method": {"name": "the gap with temperature, starting from the crystal as relaxed in r²SCAN", "program": "VASP 6.6.1; our DFT code; the learned potential PET-OMat", "settings": {"functional": "r2SCAN"}, "run_in": "r²SCAN", "in_general": "Second-order perturbation theory (Allen, Heine and Cardona, non-adiabatic) shifts the ground state's band edges by PBEsol's or r²SCAN's harmonic phonons, corrected for long polar waves. Thermal expansion comes from a learned potential, which relaxes the crystal itself, and its effect from the ground state's method. Anharmonicity, spin–orbit coupling and excitons are omitted. PBE's zero-point shifts mostly lie within 25% of measured ones (Miglio and others, 2020), and slopes are usually too gentle. A run that names no functional takes r²SCAN where the tool allows that for the crystal, and otherwise PBEsol. In our tests on 15 crystals, r²SCAN's zero-point shifts were 40% over measured ones at the median. PBEsol's shifts are ABINIT's or Quantum ESPRESSO 7.5's, with our own pseudopotentials. r²SCAN's are VASP's, from displaced supercells. Our scripts join the sums and work out α, the expansion, supercells' force constants and, outside ABINIT, the longest waves.", "caveats": ["Its expansion is a learned potential's. Such potentials' expansions are typically 10 to 20% off measurement, and they often err on which axis expands more.", "Our PAW files hold the 4f electrons of Nd in the core, as those of a trivalent ion, so its 4f moments and levels are left out unless a method treats that shell by name."]}, "caution": "Some of these results are doubtful; see the notes after them.", "structure": {"origin_choice": 2, "cell": {"a": 7.362, "c": 6.437}, "sites": [["Nd", "4a", 0, 0.75, 0.125], ["V", "4b", 0, 0.25, 0.375], ["O", "16h", 0, 0.0708, 0.2062]], "relaxed_in": "r²SCAN", "starting_structure": "a measured one from the Crystallography Open Database"}, "values": {"zero-point_shift_of_the_gap_with_r²SCAN's_phonons_in_meV": null, "shift_of_the_gap_at_300_K_from_the_static_crystal's_with_r²SCAN's_phonons_in_meV": null, "change_of_the_gap_with_temperature_near_300_K_with_r²SCAN's_phonons_in_meV/K": null, "change_of_the_gap_with_temperature_near_300_K_at_a_fixed_lattice_with_r²SCAN's_phonons_in_meV/K": -0.628, "zero-point_shift_of_the_gap_at_a_fixed_lattice_with_r²SCAN's_phonons_in_meV": -462, "shift_of_the_gap_at_300_K_at_a_fixed_lattice_with_r²SCAN's_phonons_in_meV": -572, "band_gap_at_300_K_with_r²SCAN's_phonons_in_eV": null, "Fröhlich_coupling_α_of_the_more_strongly_coupled_carrier_with_r²SCAN's_phonons": 6.1}, "notes_on_the_results": {"notes": ["The gap with temperature, by the non-adiabatic theory of Allen, Heine and Cardona in VASP, with r²SCAN's electrons and harmonic phonons in the ground state's own cell. Between the ground state's band edges this calculation has a gap of 3.35 eV.", "At a fixed lattice, zero-point motion moves the valence edge (at Γ) by +291 meV and the conduction edge (at Γ) by −171, and so the gap by −462. At 300 K these are +381, −191 and −572 meV.", "For comparison, the long-range field of polar phonons alone would bind a hole by 372 meV (α = 6.1, with ⟨√m⟩² = 6.1 electron masses), and an electron by 162 meV (α = 2.7, with ⟨√m⟩² = 1.1 electron masses). That is Fröhlich's αħω, with ε∞ = 3.9, ε₀ = 10.4 and a mean polar phonon of 60 meV. The Born charges and ε∞ are by perturbation theory in our DFT code, with r²SCAN.", "The phonons' mean energy is 47 meV. The atoms' root mean square displacements along one axis at 0 and 300 K are, in pm: O 6.1 and 9.9; V 3.7 and 7.1; Nd 3.2 and 7.0.", "The thermal expansion is by the quasi-harmonic approximation to first order, in the learned potential PET-OMat, on a structure that the potential relaxed and DFT didn't. Put on the ground state's own cell, it changes the volume by +0.49% at 0 K and +0.74% at 300 K, by which temperature it has changed a by +0.16% and c by +0.42%. In r²SCAN that moves the gap by −10 and −16 meV, with a slope of −0.032 meV/K near 300 K. Such potentials' expansions are typically 10 to 20% off measurement, and they often err on which axis expands more. No other learned potential that this tool uses knows all its elements, to check that by.", "At a fixed lattice, the gap changes by −0.628 meV/K near 300 K. With the expansion's −10 and −16 meV, its shifts at 0 and 300 K would be −473 and −587 meV, with a slope of −0.660 meV/K, but those totals count as no value.", "The phonons were calculated in one supercell, of 48 atoms and with one wave vector for its electrons, and interpolated to a mesh of 12×12×12, with a correction for longer polar waves. Halving that mesh moves the shifts at 0 and 300 K by 10 and 3 meV, and the slope by 0.03 meV/K. A hole couples so strongly that it may well trap itself, which this theory leaves out. The sum's broadening, of 20 meV, makes the polar phonons' part of the slope a tenth or two too steep."]}, "run_times": {"this_calculation": ["Our DFT code, r²SCAN single point, 5 runs (12 atoms): from 5 s (45 k-points) to 11 s (6×6×6 k-mesh) on 4 vCPUs (Intel Xeon), summing to 49 s.", "Our DFT code, r²SCAN DFPT permittivity and Born charges with their ground state (12 atoms, 45 k-points): 95 s on 4 vCPUs (AMD EPYC).", "The learned potential PET-OMat, relaxation, and quasi-harmonic phonons in supercells (12-atom unit cell): 3.0 min on 4 vCPUs (AMD EPYC).", "Our DFT code, r²SCAN single point with band energies, 4 runs (12 atoms, 45 k-points, bands at 38 k-points): 11 s each on 4 vCPUs (Intel Xeon), summing to 44 s."]}}